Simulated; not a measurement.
{"formula": "MnGa2Se4", "space_group": "P-42m", "property": "surface energy and band edges", "of": {"face": "(1 0 1)", "terminations": ["Se, with MnGa at 0.09 Å beneath it as cut", "GaSe2, with Se at 1.90 Å beneath it as cut"]}, "method": {"name": "r²SCAN+rVV10 on a slab", "program": "dft"}, "notes": ["The cut breaks 4.6 Ga–Se (2.42 Å) and 2.3 Mn–Se (2.52 Å) bonds per nm², for the two new faces together.", "The slab's two sides differ, so its energy and stress are their means, and any pair of numbers is in the order of the terminations.", "The slab is bare and stoichiometric. A learned potential (PET-OMat) chose its cut.", "The remaining notes are on the crystal's structure and ground state.", "Without a U, the gap in r²SCAN+rVV10 of a compound with moments on an open d shell can be several times too narrow.", "r²SCAN+rVV10 can choose the wrong magnetic order, or give one to a crystal that really has none."], "caution": "Some of these results are doubtful; see the notes after them.", "values": {"mean_surface_energy_J_per_m2": null, "ionisation_energy_eV": null, "electron_affinity_eV": null}, "structure": {"cell": {"a": 5.443, "c": 5.796}, "sites": [["Mn", "1a", 0, 0, 0], ["Ga", "2f", 0.5, 0, 0.5], ["Se", "4n", 0.2687, 0.2687, 0.2469]], "relaxed_in": "r²SCAN+rVV10", "starting_structure": "a calculated one from the Alexandria database", "slab": {"atoms": 70, "thickness_A": 19.8, "surface_cell": {"a": 9.64, "b": 9.64, "gamma": 68.8}}}, "ground_state": {"method": "r²SCAN+rVV10", "program": "dft", "energy_above_hull_meV_per_atom": 11, "magnetic_order": "antiferromagnetic"}, "notes_on_the_results": {"notes": ["As cut, the slab has an electric field inside, from a polar cut or from charge that passes between its sides, and it wasn't relaxed. Another termination of this face needn't have one. Such a field tilts a slab's levels, and makes its energy depend on its thickness. So its figures are unreliable, and none is given as a value.", "The remaining notes are on the crystal's structure and ground state.", "The crystal lies 11 meV per atom above another structure of this formula, a measured one (COD 7222755) in space group I-4."], "on_the_method": {"known_error": "None applies, since it gives no value."}}, "run_times": {"this_property": ["The learned potential PET-OMat, first guess at the structure, which DFT may not use (14 atoms): 13 s on 4 vCPUs (AMD EPYC).", "The learned potential PET-OMat, screening and relaxations of candidate slabs, 4 runs (at most 96 atoms): from 71 s (1 face) to 6.4 min (13 faces) on 16 vCPUs (AMD EPYC), summing to 11 min.", "r²SCAN+rVV10 relaxation in a fixed cell, 6 runs (spin-polarised, cell with vacuum): from 60 s (28 atoms, 9 k-points, 5 steps) to 4.8 min (84 atoms, 8 k-points, 7 steps) on 16 vCPUs, summing to 14 min.", "r²SCAN+rVV10 single point, 17 runs (spin-polarised): from 21 s (14 atoms, 96 k-points) to 11 min (70 atoms, 36 k-points, cell with vacuum) on 16 vCPUs, summing to 46 min.", "r²SCAN+rVV10 single point, 2 runs (14 atoms, spin-polarised): 25 s (48 k-points) and 59 s (63 k-points) on 4 vCPUs (Intel Xeon).", "r²SCAN+rVV10 single point with band energies, 3 runs (spin-polarised, cell with vacuum): from 1.7 min (42 atoms, 16 k-points, bands at 16 k-points) to 7.5 min (70 atoms, 9 k-points, bands at 14 k-points) on 16 vCPUs, summing to 14 min.", "r²SCAN+rVV10 single point with band energies (14 atoms, 36 k-points, bands at 1 k-point, spin-polarised): 21 s on 4 vCPUs (Intel Xeon).", "HSE06 single point with band energies (14 atoms, 36 k-points, bands at 1 k-point, spin-polarised): 51 s on 16 vCPUs (Intel Xeon).", "HSE06 single point, 3 runs (spin-polarised, cell with vacuum): from 2.6 min (28 atoms, 9 k-points) to 9.8 min (56 atoms, 6 k-points) on 16 vCPUs, summing to 20 min.", "Together these used 28 vCPU-hours.", "These runs were for 5 cuts of its faces together."]}}